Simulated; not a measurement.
{"formula": "Na2TbAcSe4", "space_group": "P2/m", "property": "band gap", "method": {"name": "HSE06, without phonons or spin–orbit coupling, but for the values that name the coupling", "program": "our DFT code", "known_error": "In our tests on six semiconductors with 4f electrons in the core, HSE06's gap was narrower than the measured one, mostly an edge of absorption, by 0.35 eV on average and by up to 0.6."}, "notes": ["HSE06's band edges were sought on its k-mesh, at points where the ground state's bands lie at or near their edges, and where its own levels pointed to a narrower gap. So a place that symmetry doesn't fix is usually taken from those bands, and is only rough.", "Real 4f levels can lie within the gap, and absorb light below it.", "Coordinates of k are in the reciprocal axes of the conventional cell.", "The remaining notes are on the crystal's structure and ground state.", "Tb is calculated as trivalent, with its 4f electrons held in the core, so their moment and levels are left out. Its PAW file is pslibrary's, regenerated with an added f projector that was set by agreement with VASP.", "The ground state's values with spin–orbit coupling are our DFT code's without it, plus the changes that VASP finds in r²SCAN, since our DFT code can't add it with our PAW files that hold 4f electrons in the core."], "caution": "The crystal's structure or ground state is in some doubt; see the notes after the results.", "structure": {"cell": {"a": 7.318, "b": 4.3, "c": 7.478, "beta": 109.85}, "sites": [["Na", "1a", 0, 0, 0], ["Na", "1f", 0, 0.5, 0.5], ["Tb", "1e", 0.5, 0.5, 0], ["Ac", "1g", 0.5, 0, 0.5], ["Se", "2m", 0.2636, 0, 0.77], ["Se", "2n", 0.2551, 0.5, 0.2334]], "relaxed_in": "r²SCAN+rVV10", "starting_structure": "a calculated one from the Alexandria database"}, "values": {"band_gap_eV": 2.81, "gap_type": "indirect", "valence_top_at": "near k = (0, 0.12, 0)", "conduction_bottom_at": "zone-boundary point k = (0.5, 0.5, −0.5)", "least_direct_gap_eV": 2.87, "least_direct_gap_at": "Γ", "band_gap_with_spin_orbit_eV": 2.68, "least_direct_gap_with_spin_orbit_eV": 2.72}, "ground_state": {"method": "r²SCAN+rVV10", "program": "our DFT code", "energy_above_hull_meV_per_atom": 23, "band_gap_eV": 2.37, "band_gap_with_spin_orbit_eV": 2.24, "magnetic_order_without_4f_moments": "none"}, "notes_on_the_results": {"notes": ["The gap with spin–orbit coupling is HSE06's, less the 0.13 eV that the coupling takes from the gap in VASP's r²SCAN on this structure. That is only an estimate, and may be too wide, since VASP's band edges weren't searched for. The least direct gap with it is estimated in the same way. The coupling can't be added in our DFT code, since our PAW files with 4f electrons in the core are only scalar-relativistic.", "The remaining notes are on the crystal's structure and ground state.", "The ground state's band edges weren't searched for again with spin–orbit coupling, so its gap with that may be too wide."]}, "run_times": {"this_property": ["Our DFT code, HSE06 single point with band energies (8 atoms, 48 k-points, bands at 6 k-points): 2.2 min on 16 vCPUs (AMD EPYC)."]}}